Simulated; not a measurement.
{"formula": "Ac2HfO2N2", "space_group": "I4/mmm", "property": "band gap", "method": {"name": "HSE06, without phonons or spin–orbit coupling, but for the values that name the coupling", "program": "dft", "known_error": "In our tests on 150 semiconductors to which it gave 1 to 4 eV, HSE06 missed the measured gap by 0.3 eV on average, and was up to about 1 eV too narrow in ionic ones."}, "notes": ["The change that spin–orbit coupling makes to the gap is from HSE06 made self-consistent with it.", "In our tests on 16 gaps under 4 eV, HSE06 with the coupling was 0.2 eV narrower than measured on average, and it can be 1 eV narrower in an ionic crystal.", "Coordinates of k are in the reciprocal axes of the conventional cell."], "values": {"band_gap_eV": 2.17, "gap_type": "direct", "valence_top_at": "zone-boundary point k = (0, 0, 1)", "conduction_bottom_at": "zone-boundary point k = (0, 0, 1)", "least_direct_gap_eV": 2.17, "band_gap_with_spin_orbit_eV": 1.97, "least_direct_gap_with_spin_orbit_eV": 1.97}, "structure": {"cell": {"a": 4.254, "c": 12.798}, "sites": [["Ac", "4e", 0, 0, 0.3641], ["Hf", "2a", 0, 0, 0], ["O", "4e", 0, 0, 0.1713], ["N", "4c", 0, 0.5, 0]], "relaxed_in": "r²SCAN", "starting_structure": "a calculated one from the Alexandria database"}, "ground_state": {"method": "r²SCAN", "program": "dft", "energy_above_hull_meV_per_atom": 21, "band_gap_eV": 1.41, "band_gap_with_spin_orbit_eV": 1.25, "magnetic_order": "none"}, "run_times": {"this_property": ["HSE06 single point with band energies (7 atoms, 147 k-points, bands at 1 k-point): 14 s on 16 vCPUs (Intel Xeon).", "HSE06 single point (7 atoms, 32 k-points): 9 s on 16 vCPUs (Intel Xeon).", "HSE06+SOC single point (7 atoms, 32 k-points): 2.5 min on 16 vCPUs (Intel Xeon).", "Together these used 47 vCPU-minutes."]}}